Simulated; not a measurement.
{"material": "amorphous SiO₂/largely crystalline HfO₂ with an oxide layer of 50% Ce and 50% Sn", "family": "dipole layers between amorphous silica and largely crystalline hafnia", "design": {"dopant": "Sn", "codopant": "Ce", "share": 50}, "added_cations_1e14_per_cm2": {"Ce": 3.63, "Sn": 3.63}, "method": "Learned potentials made this structure. NEP89 quenched the two films, and PET-MAD relaxed them, and then, with every mass set to 25 u, melted the middle of the stack at 5000 K, held it at 3200 K for 4.5 ps, cooled it to 1400 K in 9 ps and then to 100 K, and relaxed it. r²SCAN at 500 eV (PAW, Γ point, dipole correction) then relaxed it for up to 12 steps, towards 0.12 eV/Å. Atoms tagged 0 stayed where the potentials put them, and those tagged 2 moved as one body. The undoped stacks' and crystalline oxides' values were calculated beforehand in the DFT code, with the same PAW files. A threshold shift is the vacuum step of a blank, which is the same stack with a layer of HfO₂, less this stack's.", "check_against_measurements": "This method missed its check: for six elements, differences between mean shifts were 0.32 V off, where 0.25 was allowed and predicting no change gives 0.44. That supports a large change's direction, and not its size. The other quantities are unchecked. No measured shift was compared for Ce. No measured shift was compared for Sn.", "limits": "There is no silicon channel, gate metal or fixed charge, and the layer was put at the interface by hand. The potentials have no explicit long-range electrostatics. PET-MAD's energies favour large dipoles more than r²SCAN's do, so it probably exaggerates differences between layers. The slab's free faces can set its gap. The melt's height is fixed by an assumed volume for each oxide, which the added thickness mostly repeats.", "note": "This is one small glass. Its step scatters from glass to glass by 0.6 to 1.2 V, depending on the layer, so only the mean of many is a prediction. A state's shares are as the DFT code divides it among the atoms, and another division would give other shares.", "zero_of_the_shifts": "The blank only adds HfO₂ to HfO₂, which should shift nothing, yet its vacuum step lies 0.26 ± 0.05 V from that of the stack with no layer, for an unknown cause. So the zero of these shifts is unsure by about that much, and those from the blank were mostly more negative than the measured ones.", "threshold_shift_of_all_cells_V": {"mean": -0.331, "standard_error": 0.055, "cells": 119, "mean_from_the_stack_with_no_layer": -0.073}, "r2SCAN": {"vacuum_step_hafnia_less_silica_eV": -1.137, "slab_gap_eV": 1.253, "highest_filled_state_shares": {"O": 0.96, "Si": 0.0, "Hf": 0.04, "Ce": 0.0, "Sn": 0.0}, "lowest_empty_state_shares": {"O": 0.05, "Si": 0.0, "Hf": 0.0, "Ce": 0.95, "Sn": 0.0}, "threshold_shift_V": -0.387, "largest_force_left_eV_per_angstrom": 0.542, "dopants": {"Ce": {"effective_coordination_number": 4.79, "oxygen_bond_angstrom": 2.243, "share_of_its_oxygens_on_Si": 0.25, "share_of_its_oxygens_on_Hf": 0.65}, "Sn": {"effective_coordination_number": 5.1, "oxygen_bond_angstrom": 2.042, "share_of_its_oxygens_on_Si": 0.3, "share_of_its_oxygens_on_Hf": 0.75}}, "Si_O_Si_bridges": 41, "oxygens_on_one_Si": 14, "O_O_bonds": 0}, "structure_from_the_learned_potentials": {"cell_angstrom": [10.5, 10.5, 29.0], "elements": "O Si Si O O O Si O O O O Si O Si Si O Si Si O O O Si Si O O O O O O O O O Si O O O Si Si O O O Si O O O O Si O Si O Si O O O O Si O O Si Si O O Si Si O O Si O Si O O O Hf O O Hf O O Hf O O O Hf Hf Hf O O Hf O O Hf O O Hf O O O Hf O O O O O O Hf Hf O O O O O O O O O O O Hf Hf O O O O O O Hf Hf O O Hf O O Hf Hf Hf O O O O Hf O Hf Hf Hf O O O O Ce O Sn O Sn O Ce O O Ce O O O O O Ce Sn O O Sn", "tags": "110111100111101011111011101101111001010000000011000001100111110010010000122122112221122122111222111111122111211212221221112122122211222221111221111111111111111111111111", "positions_angstrom": [[1.317, 2.481, 9.622], [1.642, 8.089, 9.331], [0.545, 3.571, 8.718], [3.176, 4.117, 10.386], [0.031, 4.661, 9.777], [4.625, 7.684, 17.536], [2.361, 9.941, 13.374], [4.433, 6.752, 5.131], [5.133, 9.379, 5.627], [5.493, 0.941, 13.236], [4.921, 5.597, 9.359], [10.049, 6.029, 10.459], [7.191, 8.611, 16.501], [8.955, 9.348, 6.767], [2.687, 2.468, 13.958], [5.259, 4.156, 5.187], [10.107, 0.393, 12.304], [6.299, 7.466, 13.18], [8.51, 1.805, 9.654], [4.106, 3.035, 14.497], [6.642, 9.059, 13.342], [8.358, 6.497, 8.021], [3.434, 10.188, 10.76], [1.388, 3.087, 14.701], [1.761, 5.781, 17.994], [4.256, 7.725, 7.568], [8.752, 6.503, 9.595], [9.606, 10.299, 10.838], [6.817, 6.023, 7.944], [2.26, 2.989, 12.424], [9.079, 3.04, 14.4], [2.071, 8.105, 16.691], [5.91, 0.16, 9.333], [9.848, 2.943, 7.743], [9.446, 10.3, 7.981], [3.234, 1.284, 10.729], [4.066, 5.213, 5.565], [2.51, 2.735, 10.758], [5.896, 3.523, 7.597], [5.955, 1.586, 5.672], [10.474, 4.151, 5.454], [6.244, 3.152, 6.051], [1.408, 8.662, 7.804], [2.59, 8.597, 5.564], [10.284, 9.016, 5.842], [8.441, 7.936, 7.341], [7.263, 2.552, 10.403], [5.966, 1.64, 10.0], [6.064, 0.06, 6.285], [7.864, 3.404, 5.864], [1.165, 8.214, 6.271], [2.559, 4.74, 5.117], [1.379, 4.453, 7.62], [7.362, 9.96, 9.462], [10.458, 1.964, 12.157], [1.242, 4.994, 6.069], [0.971, 6.608, 6.1], [2.696, 6.81, 9.345], [5.997, 10.253, 14.212], [8.814, 0.211, 9.472], [4.811, 9.76, 10.069], [7.032, 4.053, 9.809], [9.262, 3.897, 6.529], [3.867, 6.323, 8.358], [2.215, 9.388, 10.064], [5.434, 0.229, 7.785], [4.122, 8.143, 5.97], [0.483, 7.388, 10.248], [6.134, 4.733, 8.658], [9.126, 5.378, 7.171], [7.634, 10.082, 6.128], [3.843, 5.244, 7.164], [2.828, 7.576, 18.552], [5.268, 7.648, 22.066], [5.266, 10.371, 21.873], [10.483, 3.665, 13.22], [8.767, 7.647, 22.065], [7.019, 5.161, 23.828], [0.943, 4.161, 16.618], [9.258, 0.266, 13.666], [8.77, 10.37, 21.873], [0.017, 2.72, 23.878], [8.767, 3.868, 23.454], [9.108, 5.546, 19.135], [9.147, 1.154, 15.49], [3.516, 5.162, 23.828], [8.765, 2.397, 22.065], [1.759, 10.412, 19.713], [3.516, 7.97, 23.88], [7.017, 2.72, 23.883], [9.628, 2.165, 18.66], [8.322, 3.58, 19.273], [0.912, 9.894, 12.617], [8.769, 9.117, 23.456], [0.018, 7.969, 23.879], [0.018, 10.412, 23.83], [5.876, 7.012, 11.685], [0.007, 8.391, 17.055], [6.561, 9.235, 18.962], [4.909, 9.692, 15.314], [7.552, 6.593, 13.787], [6.5, 3.883, 14.956], [0.035, 1.073, 20.103], [0.016, 5.162, 23.828], [1.768, 3.867, 23.454], [5.185, 10.356, 19.842], [3.26, 6.407, 20.165], [7.137, 6.036, 19.663], [7.017, 10.41, 23.83], [6.546, 1.506, 20.189], [2.156, 6.238, 12.75], [8.769, 5.121, 21.87], [3.556, 3.668, 19.727], [1.768, 10.37, 21.873], [5.268, 5.122, 21.872], [5.268, 2.396, 22.067], [0.56, 3.648, 18.826], [5.268, 3.868, 23.455], [7.017, 6.532, 22.354], [5.343, 3.402, 17.872], [3.54, 1.12, 20.244], [2.912, 3.489, 16.866], [1.768, 2.396, 22.065], [10.315, 2.417, 16.737], [3.518, 2.72, 23.88], [3.517, 1.281, 22.356], [4.801, 4.394, 16.099], [7.018, 7.969, 23.882], [1.766, 5.121, 21.871], [1.768, 9.117, 23.455], [8.912, 7.337, 18.088], [3.517, 9.677, 12.281], [0.016, 6.532, 22.353], [5.268, 9.118, 23.456], [0.016, 1.281, 22.355], [1.767, 7.648, 22.063], [3.517, 10.411, 23.831], [1.023, 8.72, 18.911], [2.591, 0.862, 14.084], [1.918, 4.863, 19.801], [5.159, 4.221, 12.314], [7.016, 1.282, 22.356], [3.517, 6.532, 22.354], [6.714, 7.375, 17.974], [0.13, 6.087, 20.245], [2.028, 1.003, 18.116], [2.37, 8.628, 14.296], [6.471, 5.743, 16.741], [8.282, 5.451, 15.398], [4.968, 0.7, 17.937], [3.866, 7.859, 15.552], [7.498, 2.649, 11.988], [6.036, 2.823, 13.358], [9.53, 4.994, 17.162], [0.61, 7.13, 13.634], [7.064, 0.593, 15.222], [10.121, 10.142, 16.385], [4.086, 5.766, 11.712], [3.517, 9.164, 19.663], [8.182, 1.149, 17.481], [3.59, 5.854, 15.765], [4.915, 7.129, 13.975], [0.18, 5.154, 14.76], [6.117, 3.688, 19.867], [6.639, 10.394, 17.124], [9.979, 5.582, 12.042], [9.946, 7.513, 15.319], [3.561, 2.23, 18.291]]}, "structure_after_r2SCAN": {"cell_angstrom": [10.5, 10.5, 29.0], "elements": "O Si Si O O O Si O O O O Si O Si Si O Si Si O O O Si Si O O O O O O O O O Si O O O Si Si O O O Si O O O O Si O Si O Si O O O O Si O O Si Si O O Si Si O O Si O Si O O O Hf O O Hf O O Hf O O O Hf Hf Hf O O Hf O O Hf O O Hf O O O Hf O O O O O O Hf Hf O O O O O O O O O O O Hf Hf O O O O O O Hf Hf O O Hf O O Hf Hf Hf O O O O Hf O Hf Hf Hf O O O O Ce O Sn O Sn O Ce O O Ce O O O O O Ce Sn O O Sn", "tags": "110111100111101011111011101101111001010000000011000001100111110010010000122122112221122122111222111111122111211212221221112122122211222221111221111111111111111111111111", "positions_angstrom": [[1.206, 2.354, 9.524], [1.614, 8.019, 9.317], [0.545, 3.571, 8.718], [3.093, 3.946, 10.206], [0.055, 4.634, 9.82], [3.773, 7.845, 17.319], [2.165, 10.03, 13.411], [4.433, 6.752, 5.131], [5.133, 9.379, 5.627], [5.342, 1.117, 13.024], [4.886, 5.534, 9.355], [9.993, 6.001, 10.469], [6.374, 8.393, 16.351], [8.955, 9.348, 6.767], [2.15, 2.509, 13.789], [5.259, 4.156, 5.187], [9.955, 0.369, 12.227], [5.923, 7.386, 12.926], [8.512, 1.781, 9.596], [3.465, 3.28, 14.316], [6.181, 9.004, 13.057], [8.358, 6.497, 8.021], [3.433, 10.114, 10.773], [0.705, 3.09, 14.298], [0.905, 5.558, 17.715], [4.256, 7.725, 7.568], [8.713, 6.475, 9.594], [9.546, 10.229, 10.774], [6.817, 6.023, 7.944], [2.13, 2.711, 12.173], [8.167, 2.865, 14.265], [0.87, 7.727, 16.33], [5.889, 0.146, 9.342], [9.848, 2.943, 7.743], [9.446, 10.3, 7.981], [3.227, 1.158, 10.412], [4.066, 5.213, 5.565], [2.44, 2.548, 10.587], [5.896, 3.523, 7.597], [5.955, 1.586, 5.672], [10.474, 4.151, 5.454], [6.244, 3.152, 6.051], [1.408, 8.662, 7.804], [2.59, 8.597, 5.564], [10.284, 9.016, 5.842], [8.441, 7.936, 7.341], [7.295, 2.572, 10.31], [6.0, 1.626, 10.036], [6.064, 0.06, 6.285], [7.864, 3.404, 5.864], [1.165, 8.214, 6.271], [2.559, 4.74, 5.117], [1.379, 4.453, 7.62], [7.337, 9.938, 9.418], [10.154, 1.966, 12.084], [1.242, 4.994, 6.069], [0.971, 6.608, 6.1], [2.637, 6.721, 9.297], [5.599, 10.263, 13.877], [8.78, 0.186, 9.426], [4.859, 9.721, 10.157], [7.104, 4.066, 9.735], [9.262, 3.897, 6.529], [3.867, 6.323, 8.358], [2.267, 9.204, 10.152], [5.434, 0.229, 7.785], [4.122, 8.143, 5.97], [0.443, 7.33, 10.213], [6.134, 4.733, 8.658], [9.126, 5.378, 7.171], [7.634, 10.082, 6.128], [3.843, 5.244, 7.164], [1.901, 7.395, 18.147], [4.38, 7.487, 21.754], [4.378, 10.21, 21.561], [9.58, 3.603, 13.026], [7.879, 7.486, 21.753], [6.131, 5.0, 23.516], [0.084, 3.985, 16.446], [9.01, 0.168, 13.518], [7.882, 10.21, 21.561], [-0.871, 2.56, 23.566], [7.879, 3.707, 23.142], [8.169, 5.333, 19.055], [8.577, 0.965, 15.308], [2.628, 5.001, 23.516], [7.877, 2.236, 21.753], [0.887, 10.248, 19.406], [2.628, 7.809, 23.568], [6.129, 2.559, 23.571], [8.74, 2.023, 18.446], [7.401, 3.412, 19.088], [0.802, 9.996, 12.554], [7.881, 8.956, 23.144], [-0.87, 7.809, 23.567], [-0.87, 10.251, 23.518], [5.256, 7.005, 11.518], [-0.989, 8.191, 16.967], [5.788, 9.184, 18.779], [4.499, 9.752, 15.014], [7.188, 6.477, 13.393], [5.881, 4.033, 14.946], [-0.834, 0.886, 19.81], [-0.872, 5.001, 23.516], [0.88, 3.706, 23.142], [4.233, 10.157, 19.524], [2.383, 6.274, 19.795], [6.224, 5.967, 19.63], [6.129, 10.249, 23.518], [5.625, 1.383, 19.887], [1.869, 6.144, 12.862], [7.881, 4.96, 21.558], [2.734, 3.49, 19.414], [0.88, 10.209, 21.561], [4.38, 4.961, 21.56], [4.38, 2.236, 21.755], [-0.272, 3.433, 18.67], [4.38, 3.707, 23.143], [6.129, 6.372, 22.042], [4.514, 3.207, 17.568], [2.65, 0.97, 19.929], [2.086, 3.396, 16.597], [0.88, 2.235, 21.753], [9.572, 2.24, 16.548], [2.63, 2.56, 23.568], [2.629, 1.12, 22.044], [4.043, 4.393, 15.902], [6.13, 7.808, 23.57], [0.878, 4.96, 21.559], [0.88, 8.956, 23.143], [7.939, 7.083, 17.928], [3.412, 9.855, 12.376], [-0.872, 6.371, 22.041], [4.38, 8.957, 23.144], [-0.872, 1.121, 22.043], [0.879, 7.487, 21.751], [2.629, 10.25, 23.519], [0.179, 8.498, 18.68], [2.252, 0.929, 14.203], [1.076, 4.686, 19.53], [5.116, 4.103, 12.174], [6.128, 1.121, 22.044], [2.629, 6.372, 22.042], [5.858, 7.284, 17.984], [-0.718, 5.939, 19.947], [1.23, 0.776, 17.779], [2.129, 8.694, 14.328], [5.522, 5.741, 16.75], [7.517, 5.699, 15.381], [4.144, 0.521, 17.618], [3.663, 7.832, 15.318], [7.619, 2.869, 11.875], [6.138, 2.902, 13.329], [8.665, 4.8, 17.081], [0.484, 6.865, 14.104], [6.652, 0.38, 15.007], [9.332, 9.97, 16.377], [3.728, 5.46, 11.656], [2.608, 8.983, 19.357], [7.37, 1.014, 17.311], [2.856, 5.981, 15.609], [4.741, 6.915, 13.976], [-0.685, 4.969, 14.734], [5.145, 3.475, 19.603], [5.873, 10.256, 16.844], [9.74, 5.536, 12.017], [9.074, 7.361, 15.181], [2.716, 2.05, 17.927]]}, "run_times": ["melt and quench of 2 cells with the learned potential PET-MAD, 64 runs (168 atoms): 2,200 to 5,643 s each on 4 vCPUs (AMD EPYC, Intel Xeon).", "r²SCAN relaxation, 127 runs (168 atoms): 482 to 7,716 s each on 16 vCPUs (AMD EPYC, Intel Xeon).", "HSE06 single point, 4 runs (168 atoms): 494 to 1,278 s each on 16 vCPUs (AMD EPYC, Intel Xeon)."]}